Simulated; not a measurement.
{"formula": "K2Ni2TeO6", "space_group": "C2/m", "property": "magnetic ordering temperature, exchange couplings and magnons", "method": {"name": "r²SCAN+U (U = 2.4 eV on Ni) fit to collinear orders' energies, with a classical Monte Carlo", "program": "The DFT code and UppASD 6.0.2", "known_error": "On oxides and fluorides with a U it was mostly too low, and came within a quarter of the measured ordering temperature for 7 of 9 in our first test but only 1 of 11 in a second, where it gave 0.1 to 2 times the measured one, and it was far too high for a ferromagnetic iodide."}, "notes": ["These values belong to the calculated collinear order, which may well not be the real one, and another order would have others.", "The couplings are from the energies of collinear orders, with the relaxed crystal held. 16 runs were made, in cells of up to 22 atoms. The k-meshes have 30 to 63 points.", "The model leaves out anisotropy, which can hold a collinear order against a small gain.", "The Curie–Weiss temperature is much rougher than an ordering temperature, and can have the wrong sign where couplings compete.", "A coupling's neighbours are the number of such pairs that an atom of its first site has, on average.", "With the same couplings, quantum spins S would have mean-field and Curie–Weiss temperatures (S + 1)/S times as large as these classical ones.", "With a U the couplings and magnons may still be too strong. Classical spins order too low, which can hide that in the temperature.", "The values leave out spin–orbit coupling.", "The remaining notes are on the crystal's structure and ground state.", "In our tests on oxides of divalent Mn or Ni, the gap in r²SCAN with a U was mostly too narrow, by up to 1.8 eV.", "r²SCAN+U can choose the wrong magnetic order, or give one to a crystal that really has none."], "caution": "Some of these results are doubtful; see the notes after them.", "values": {"neel_temperature_K": null, "mean_field_temperature_K": null, "curie_weiss_temperature_K": 3.5, "model_keeps_the_order": false, "magnon_bandwidth_meV": null, "mean_spins_with_what_they_induce_μB": {"Ni": 2.0}, "chief_couplings": [{"pair": "Ni–Ni", "distance_Å": 3.03, "neighbours": 1, "spins": "opposed", "J_meV": 2.29}, {"pair": "Ni–Ni", "distance_Å": 3.06, "neighbours": 2, "spins": "parallel", "J_meV": 2.36}, {"pair": "Ni–Ni", "distance_Å": 6.1, "neighbours": 1, "spins": "opposed", "J_meV": -6.1}]}, "structure": {"cell": {"a": 5.302, "b": 9.132, "c": 6.496, "beta": 108.48}, "sites": [["K", "4g", 0, 0.1754, 0], ["Ni", "4h", 0, 0.334, 0.5], ["Te", "2c", 0, 0, 0.5], ["O", "4i", 0.2445, 0, 0.3308], ["O", "8j", 0.2193, 0.156, 0.6712]], "relaxed_in": "r²SCAN+U (U = 2.4 eV on Ni)", "starting_structure": "a calculated one from the Alexandria database"}, "ground_state": {"method": "r²SCAN+U", "program": "dft", "energy_above_hull_meV_per_atom": 0, "magnetic_order": "antiferromagnetic"}, "notes_on_the_results": {"notes": ["They are fitted to E = −Σ J e·e over pairs of unit vectors, so a positive J favours parallel spins. There are 7 couplings, out to 6.5 Å, which take in those of longer bonds. Of the couplings, 4 are too small to tell from none, and taken as none. The fit has no separate term for one bond within that reach, at 6.11 Å, so its coupling is either missing or taken in by others. The fit misses the energies by 0.01 meV per spin, where those energies span 8.5 meV per spin.", "All of one atom's couplings add up to: Ni +8.54 meV. In such a sum each counts as positive where it favours this order. In the model, parallel spins lie 3.8 meV per spin above this order, with the structure held.", "Cooled in UppASD, the model ends in a spiral or canted state, 0.69 meV per spin below this order. That gain is 13.9% of the cooled state's energy. In that state the Ni–Ni pairs at 3.03 Å that are opposed in this order have a mean cosine of +0.64, and the Ni–Ni pairs at 3.06 Å that are parallel in this order have a mean cosine of +0.58.", "In a classical Monte Carlo (UppASD) the cooled state orders at 7.9 K, against 38 K in mean field. Since that state isn't the collinear order that was calculated, neither of its temperatures is given as a value. In one direction its order has next to no stiffness, since its layers or chains are hardly coupled or since couplings cancel, and a lone layer or chain of such spins never quite orders. So the Monte Carlo's figure is only an estimate: the temperature at which the order spreads across the finite sample that was simulated, or across one of its layers. Whether and where the real crystal orders would depend on its anisotropy and on quantum fluctuations, which are left out."]}, "run_times": {"this_property": ["r²SCAN+U single point, 8 runs (spin-polarised): from 11 s (11 atoms, 63 k-points) to 19 s (22 atoms, 30 k-points) on 4 vCPUs (AMD EPYC), summing to 2.0 min.", "r²SCAN+U single point, 8 runs (22 atoms, spin-polarised): from 8 s to 17 s (both of those: 45 k-points) on 16 vCPUs (Intel Xeon), summing to 1.7 min.", "UppASD, classical Heisenberg Monte Carlo temperature scan with the model's ground state (4 spins and 8 couplings per cell, supercells of some thousands of spins): 1.7 min on 16 vCPUs (AMD EPYC).", "Together these used 62 vCPU-minutes."]}}